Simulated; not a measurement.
{"formula": "HfTiSi2", "space_group": "P2_1/m", "property": "Bader charges", "method": {"name": "r²SCAN, with Bader's analysis of the density", "program": "our DFT code", "known_error": "In our tests on over 100 crystals, our DFT code's and VASP's mean charges of an element differed by 0.01 e in the median, and by about 0.3 e at most, in perchlorates, where our DFT code's match a calculation with all the electrons."}, "notes": ["A Bader charge is not an oxidation state: in a salt it's usually smaller, and in an alloy it also counts how the atoms share the space.", "Our own script averages the atoms' charges, and gives any maximum of the density on a bond between two like atoms of a non-metal or metalloid to those atoms.", "Electrons between the atoms, as in an electride, count as an atom's unless the density has a maximum there.", "The values leave out spin–orbit coupling."], "structure": {"cell": {"a": 5.121, "b": 3.698, "c": 6.719, "beta": 90.94}, "sites": [["Hf", "2e", 0.1286, 0.25, 0.1772], ["Ti", "2e", 0.3736, 0.25, 0.6763], ["Si", "2e", 0.637, 0.25, 0.0493], ["Si", "2e", 0.8515, 0.25, 0.5365]], "relaxed_in": "r²SCAN", "starting_structure": "a calculated one from the Open Quantum Materials Database"}, "values": {"mean_charges_e": {"Hf": 1.36, "Ti": 1.26, "Si": -1.31}, "mean_basin_volumes_Å3": {"Hf": 14.2, "Ti": 11.0, "Si": 19.2}}, "ground_state": {"method": "r²SCAN", "program": "our DFT code", "energy_above_hull_meV_per_atom": 23, "magnetic_order": "none"}, "notes_on_the_results": {"notes": ["The remaining notes are on the crystal's structure and ground state.", "Another structure of this formula, one from OQMD in space group Pmn2_1, lies 12 meV per atom below the crystal."]}, "run_times": {"this_property": ["Our DFT code, r²SCAN single point with Bader charges (8 atoms, 700 k-points): 13 s on 16 vCPUs (AMD EPYC)."]}}